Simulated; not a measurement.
{"formula": "KVO2Cl", "space_group": "P2_1/m", "property": "magnetic ground state among collinear orders", "method": {"name": "r²SCAN+U (U = 1 eV on V)", "program": "dft", "known_error": "On oxides and halides with a U in our tests, it told rightly whether a magnet has a net moment or is an antiferromagnet in 158 of 184, missed measured ordered moments by 0.3 μB on average, and gave an order to 10 of 11 that really have none. Its competing phases and elements may have used any of our builds. Put on one zero, their energies agreed within 0.13 meV per atom in nine of ten, but about one magnetic run in fifty ended in another state."}, "notes": ["The moments are spins alone, and a site's is that within a sphere whose radius is about 0.4 of its atom's shortest bond.", "A label such as O1 counts that element's sites, in the structure's order.", "A U can give moments to a compound with one d electron that really has none, as it does the metal SrVO₃, and VO₂, whose ions really pair."], "caution": "Some of these results are doubtful; see the notes after them.", "values": {"magnetic_order": "ferromagnetic", "kind_of_order_is_decided_in_this_method": false, "net_moment_μB_per_formula_unit": 1.0, "magnetisation_T": 0.11, "site_moments_μB": {"V": 0.72, "O1": -0.08}, "list_of_orders": [{"order": "parallel spins", "energy_meV_per_magnetic_atom": 0}, {"order": "spins opposed in none of the V–V pairs at 2.99 Å, none at 3.76 Å, all at 6.26 Å, all at 7.19 Å and all at 7.28 Å", "energy_meV_per_magnetic_atom": 0.0}, {"order": "spins opposed in none of the V–V pairs at 2.99 Å, none at 3.76 Å, all at 6.26 Å, none at 7.19 Å and none at 7.28 Å", "energy_meV_per_magnetic_atom": 0.0}, {"order": "spins opposed in none of the V–V pairs at 2.99 Å, none at 3.76 Å, none at 6.26 Å, all at 7.19 Å and all at 7.28 Å", "energy_meV_per_magnetic_atom": 0.0}, {"order": "spins opposed in half of the V–V pairs at 2.99 Å, all at 3.76 Å, half at 6.26 Å, half at 7.19 Å and all at 7.28 Å", "energy_meV_per_magnetic_atom": 4.6}]}, "structure": {"cell": {"a": 7.282, "b": 3.764, "c": 7.868, "beta": 102.24}, "sites": [["K", "2e", 0.245, 0.25, 0.3819], ["V", "2e", 0.4189, 0.25, 0.856], ["O", "2e", 0.5227, 0.25, 0.6909], ["O", "2e", 0.5909, 0.25, 0.0742], ["Cl", "2e", 0.094, 0.25, 0.733]], "relaxed_in": "r²SCAN+U (U = 1 eV on V)", "starting_structure": "a calculated one from the Alexandria database"}, "ground_state": {"method": "r²SCAN+U", "program": "dft", "energy_above_hull_meV_per_atom": 100}, "notes_on_the_results": {"notes": ["By their coarse meshes of k-points, the list's energies can be several meV off.", "The magnetic order is undecided, since the lowest states are too close to rank with confidence. One of them has opposed spins and no net moment, and the values are for another. The pairs that O bridges at over 140° are V–O–V at 3.76 Å (146°).", "This is the lowest state found from 12 collinear starts. The list's distances and energies, per V, are from rougher runs with fewer k-points, on the structure relaxed from parallel spins. With the full k-points, and relaxed only where that promised a gain, the best other state lies within 0.1 meV per V of it. The gap depends on the order: in r²SCAN+U and on the same k-points, another state, with opposed spins and no net moment, has a gap that is 0.06 eV wider. In the rougher runs, an opposed order at +2.5 meV per V has a gap in r²SCAN+U that is 0.23 eV wider than parallel spins'. The list leaves out further states, from +2.5 up.", "The electrons with a U may settle in several states, and this is the lowest that a search found in this cell."]}}